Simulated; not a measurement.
{"formula": "RbVF4·2H2O", "space_group": "C2/c", "property": "surface energy and band edges", "of": {"face": "(1 0 -1)", "termination": "H, with FHO at 0.88 Å beneath it as cut"}, "method": {"name": "r²SCAN+U (U = 1 eV on V) on a slab, with HSE06 for the band edges that are marked so", "program": "dft", "known_error": "Magnets with a gap are untested, and on ten faces of other crystals ionisation energies were on average 0.8 eV too low in r²SCAN and 0.4 eV off in HSE06, and up to 1.7 and 1.1 too low. No slab in those tests had a U."}, "notes": ["The slab was started in the crystal's magnetic order, and no other was tried at the face.", "The band edges are the crystal's own, and leave out the face's states in the gap.", "The moments are sizes, for each element's outermost atoms, however deep those lie. Each is within a sphere whose radius is about 0.4 of its atom's shortest bond, so a change in that bond at the face changes the value by that alone.", "The cut parts a slightly buckled plane of atoms, and a face that ends in the whole plane can have very different values.", "The cut breaks 6.3 Rb–F (3.19 Å) bonds per nm², besides 6.3 H–F (1.57 Å) contacts, for the two new faces together.", "In the slab's middle, the orbitals that have a U started from the crystal's own filling. Near its faces they went on from a thinner slab's, which had started from that too. The free atoms were slightly shaken. The outer ions' other fillings weren't searched, and one may lie lower.", "The slab is bare and stoichiometric. A learned potential (PET-OMat) chose its cut and starting positions, from which r²SCAN+U relaxed it, with its middle held. A reconstruction may have been missed.", "The remaining notes are on the crystal's structure and ground state.", "In our tests on five chlorides and bromides, the gap in r²SCAN with a U was up to 1.5 eV too narrow. We have tested no fluoride, whose gap may be several eV too narrow.", "r²SCAN+U can choose the wrong magnetic order, or give one to a crystal that really has none."], "caution": "Some of these results are doubtful; see the notes after them.", "structure": {"cell": {"a": 11.961, "b": 6.289, "c": 9.123, "beta": 124.83}, "sites": [["Rb", "4e", 0, 0.2208, 0.25], ["V", "4c", 0.25, 0.25, 0], ["O", "8f", 0.1291, 0.3667, 0.7402], ["H", "8f", 0.0483, 0.2819, 0.6523], ["H", "8f", 0.177, 0.4063, 0.6846], ["F", "8f", 0.0905, 0.1613, 0.9846], ["F", "8f", 0.2388, 0.4733, 0.5787]], "relaxed_in": "r²SCAN+U (U = 1 eV on V)", "starting_structure": "a measured one from the Crystallography Open Database", "slab": {"atoms": 120, "thickness_A": 22.2, "surface_cell": {"a": 6.29, "b": 10.08, "gamma": 90.0}}}, "values": {"surface_energy_J_per_m2": 0.23, "ionisation_energy_eV": 4.61, "electron_affinity_eV": 2.62, "ionisation_energy_hse06_eV": 5.6, "electron_affinity_hse06_eV": 1.87, "gap_at_face_eV": 1.84, "filled_surface_states_above_valence_top_eV": 0.15, "tensile_surface_stress_averaged_over_directions_N_per_m": 0.3, "outer_atoms_move_out_from_slab_middle_A": {"H": 0.08}, "moment_within_spheres_of_topmost_atoms_μB": {"V": 1.49}, "their_moment_within_spheres_in_the_crystal_μB": {"V": 1.52}}, "ground_state": {"method": "r²SCAN+U", "program": "dft", "energy_above_hull_meV_per_atom": 0, "magnetic_order": "ferromagnetic", "kind_of_order_is_decided_in_this_method": false}, "notes_on_the_results": {"notes": ["In HSE06 the crystal and the slab may have their open shells in different states, so its band edges are less sure.", "The remaining notes are on the crystal's structure and ground state.", "The magnetic order is undecided, since the lowest states are too close to rank with confidence."]}, "run_times": {"this_property": ["The learned potential PET-OMat, first guess at the structure, which DFT may not use (24 atoms): 17 s on 4 vCPUs (AMD EPYC).", "The learned potential PET-OMat, screening and relaxations of candidate slabs, 4 runs: from 2.4 min (at most 96 atoms, 1 face) to 10 min (at most 96 atoms, 12 faces) on 16 vCPUs, summing to 20 min.", "r²SCAN+U relaxation in a fixed cell, 9 runs (spin-polarised): from 27 s (24 atoms, 45 k-points, 5 steps) to 2.9 min (120 atoms, 6 k-points, cell with vacuum, 7 steps) on 16 vCPUs (AMD EPYC), summing to 12 min.", "r²SCAN+U single point, 12 runs (spin-polarised): from 12 s (24 atoms, 60 k-points) to 2.4 min (120 atoms, 12 k-points, cell with vacuum) on 16 vCPUs, summing to 9.6 min.", "r²SCAN+U single point with band energies, 3 runs (spin-polarised, cell with vacuum): from 1.9 min (72 atoms, 9 k-points, bands at 20 k-points) to 3.9 min (120 atoms, 12 k-points, bands at 17 k-points) on 16 vCPUs (AMD EPYC), summing to 9.0 min.", "r²SCAN+U single point with band energies (24 atoms, 30 k-points, bands at 1 k-point, spin-polarised): 16 s on 4 vCPUs (AMD EPYC).", "HSE06 single point with band energies (24 atoms, 30 k-points, bands at 2 k-points, spin-polarised): 57 s on 16 vCPUs (AMD EPYC).", "HSE06 single point, 3 runs (4 k-points, spin-polarised, cell with vacuum): from 32 min (48 atoms) to 98 min (72 atoms) on 16 vCPUs (AMD EPYC), summing to 3.6 h.", "Together these used 71 vCPU-hours.", "These runs were for 3 cuts of its faces together."]}}